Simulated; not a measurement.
{"formula": "Nb2InC", "space_group": "P6_3/mmc", "property": "electric field gradients and quadrupole couplings", "method": {"name": "r²SCAN", "program": "dft", "known_error": "In our tests on 74 crystals, 83 quadrupole couplings of various elements lay typically 10% from the measured ones, and within 25% four times in five, though small ones can be far off."}, "notes": ["The gradients are for atoms at rest. Vzz is the tensor's principal value of largest size. A coupling is the size of eQVzz/h, for the isotope's tabulated quadrupole moment Q (Stone, IAEA, INDC(NDS)-0833, 2021).", "Spin–orbit coupling is left out, which can move the gradients at and beside In. In our tests it moved some heavy elements' by next to nothing, and Bi's in Bi₂Se₃ by over half."], "caution": "Some of these results are doubtful; see the notes after them.", "values": {"sites": {"Nb": {"Vzz_1e21_V_per_m2": 3.92, "asymmetry": 0.0, "isotope": "93Nb", "quadrupole_coupling_size_MHz": 30.3, "highest_NQR_line_MHz": 5.06}, "In": {"Vzz_1e21_V_per_m2": -21.1, "asymmetry": 0.0, "Vzz_axis": "along c", "isotope": "115In", "quadrupole_coupling_size_MHz": 394, "highest_NQR_line_MHz": 65.6}, "C": {"Vzz_1e21_V_per_m2": 0.11, "asymmetry": 0.0}}}, "structure": {"cell": {"a": 3.179, "c": 14.453}, "sites": [["Nb", "4f", "1/3", "2/3", 0.5826], ["In", "2c", "1/3", "2/3", 0.25], ["C", "2a", 0, 0, 0]], "relaxed_in": "r²SCAN", "starting_structure": "a calculated one from the Materials Project"}, "ground_state": {"method": "r²SCAN", "program": "dft", "energy_above_hull_meV_per_atom": 0, "magnetic_order": "none"}, "notes_on_the_results": {"notes": ["By Löwdin's projections, In's p orbital along the axis of Vzz holds 0.97 electrons, and the two across it 0.64 each on average. These counts move charge from anions to cations, so they compare only between sites with like neighbours, and to about 0.03 electron. They can explain a change of tens of percent in a gradient, but no smaller one.", "At Nb and C, a coarser mesh of k-points may change the gradient by up to a quarter, or by 0.04 × 10²¹ V/m² where it is small."]}, "run_times": {"this_property": ["r²SCAN single point with electric field gradients (8 atoms, 4,056 k-points): 12 s on 16 vCPUs (Intel Xeon).", "r²SCAN single point with electric field gradients (8 atoms, 2,000 k-points): 11 s on 4 vCPUs (AMD EPYC).", "r²SCAN single point (8 atoms, 1,024 k-points): 11 s on 4 vCPUs (AMD EPYC).", "Together these used 4.7 vCPU-minutes."]}}